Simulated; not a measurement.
{"formula": "EuMn2O3", "space_group": "P-3m1", "property": "altermagnetism and spin splitting", "method": {"name": "r²SCAN+U (U = 1.7 eV on Mn)", "program": "dft", "known_error": "Its classing of a given order agreed with a second analysis for all 137 antiferromagnets in our tests, so it is as sure as the calculated order and structure."}, "notes": ["The remaining notes are on the crystal's structure and ground state.", "r²SCAN can make the volume of a compound of divalent Eu 5% too small.", "r²SCAN+U can choose the wrong magnetic order, or give one to a crystal that really has none."], "caution": "The crystal's structure or ground state is in some doubt; see the notes after the results.", "values": {"is_altermagnet": false, "largest_spin_moment_within_a_sphere_μB": 6.57}, "structure": {"cell": {"a": 3.3, "c": 7.956}, "sites": [["Eu", "1a", 0, 0, 0], ["Mn", "2d", "1/3", "2/3", 0.3469], ["O", "1b", 0, 0, 0.5], ["O", "2d", "1/3", "2/3", 0.807]], "relaxed_in": "r²SCAN+U (U = 1.7 eV on Mn)", "starting_structure": "a calculated one from the Open Quantum Materials Database"}, "ground_state": {"method": "r²SCAN+U", "program": "dft", "energy_above_hull_meV_per_atom": 100, "magnetic_order": "antiferromagnetic"}, "notes_on_the_results": {"notes": ["In the calculated order, Mn spins are opposed in all of the Mn–Mn pairs at 3.09 Å and in none at 3.30 Å. In the calculated order, Eu spins are parallel out to 6.60 Å, and opposed in all of the Eu–Eu pairs at 7.96 Å and in all at 8.61 Å. The real crystal's pattern can be another.", "It isn't an altermagnet, since a translation takes one spin's atoms to the other's, which makes the two spins' bands the same at every k-point. None of the orders that were searched is one.", "The remaining notes are on the crystal's structure and ground state.", "Another structure of this formula, one built by analogy in space group Immm, lies 33 meV per atom below the crystal.", "The lowest calculated mixture of competing phases rests on the fitted energy of Mn, with which that metal's compounds are usually off by 0.1 eV for each of its atoms, and seldom by over 0.3. Alloys and other metal-rich compounds of Mn are left out in r²SCAN+U, and one of them might lower the mixture.", "r²SCAN puts europium's filled 4f states too high, which often closes a gap. In that functional the crystal's electrons nearly fill whole bands, so the real one may well be a semiconductor."]}}